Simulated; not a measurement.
{"formula": "Zr2TiNi2Pd2As4", "space_group": "Pm", "property": "orbital make-up of the electronic states", "method": {"name": "r²SCAN, with Löwdin's projections of the states", "program": "our DFT code", "known_error": "In our tests on 61 crystals, our DFT code and VASP agreed within 0.05 eV on a centre and 1 point on a share nine times in ten, but another choice of orbitals often changes a share by 10 to 60% of itself, and typically moves a centre by 0.1 eV, or by 0.3 for an early metal's d and 0.7 for a metal's p."}, "notes": ["Our DFT code projects the states on free atoms' orbitals, made orthogonal by Löwdin's method, and our own script averages over energy, so counts and shares are approximate.", "A shell's centre is the mean energy of the middle 80% of its filled states, over all its element's atoms, and its marks are the means around their 10% and 90% points. Its count includes its share of the bonds, so a formally empty shell has one too.", "Energies are from the Fermi level, and states are counted down to −12 eV, or −17 for Zr 4d, Ti 3d, As 4s and As 4p. A shell may have gaps between its marks, so its centre is a mean and needn't be a level. Weight in a distant band can pull a mark far out, and the centre too.", "Densities of states are of both spins, and are converged to about 5%, except beside narrow peaks and in dips. Those at the Fermi level are averaged over about 0.1 eV, so beside a steep edge they take in its tail.", "The rest of the states lies in shells that aren't named, such as most elements' outer s, or in no orbital, as between the atoms. Most metals' empty p shells aren't projected on, so their neighbours' counts and shares take in part of that weight."], "structure": {"cell": {"a": 6.587, "b": 3.814, "c": 7.325, "beta": 90.66}, "sites": [["Zr", "1a", 0, 0, 0], ["Zr", "1a", 0.4922, 0, 0.8594], ["Ti", "1b", 0.5562, 0.5, 0.4765], ["Ni", "1a", 0.4088, 0, 0.2288], ["Ni", "1b", 0.6492, 0.5, 0.1174], ["Pd", "1a", 0.8868, 0, 0.6038], ["Pd", "1b", 0.1837, 0.5, 0.7308], ["As", "1a", 0.2864, 0, 0.5251], ["As", "1a", 0.7695, 0, 0.287], ["As", "1b", 0.2823, 0.5, 0.08], ["As", "1b", 0.7766, 0.5, 0.8048]], "relaxed_in": "r²SCAN", "starting_structure": "a calculated one from the Open Quantum Materials Database"}, "values": {"filled_shells": {"Zr 4d": {"electrons_per_atom": 3.1, "centre_eV": -3.02, "lower_mark_eV": -7.8, "upper_mark_eV": -0.7}, "Ti 3d": {"electrons_per_atom": 2.8, "centre_eV": -2.31, "lower_mark_eV": -5.9, "upper_mark_eV": -0.6}, "Ni 3d": {"electrons_per_atom": 8.9, "centre_eV": -2.39, "lower_mark_eV": -4.3, "upper_mark_eV": -1.0}, "Pd 4d": {"electrons_per_atom": 9.2, "centre_eV": -3.66, "lower_mark_eV": -5.5, "upper_mark_eV": -1.7}, "As 4s": {"electrons_per_atom": 1.6, "centre_eV": -12.18, "lower_mark_eV": -12.9, "upper_mark_eV": -8.1}, "As 4p": {"electrons_per_atom": 3.8, "centre_eV": -4.29, "lower_mark_eV": -6.4, "upper_mark_eV": -1.3}}, "states_at_the_fermi_level_per_eV_per_atom": 0.17, "mean_states_per_eV_per_atom_in_ranges_from_the_fermi_level": {"−1.5 to 0 eV": 0.57, "−0.3 to 0 eV": 0.18, "0 to 0.3 eV": 0.47, "0 to 1.5 eV": 0.65}, "shares_at_the_fermi_level_percent": {"Zr 4d": 29, "Ti 3d": 22, "Ni 3d": 20, "As 4p": 14, "Pd 4d": 8, "As 4s": 1, "the rest": 5}, "states_at_the_fermi_level_per_eV_per_atom_of_its_element": {"Zr 4d": 0.27, "Ti 3d": 0.41, "Ni 3d": 0.19, "Pd 4d": 0.072, "As 4s": 0.004, "As 4p": 0.066}}, "ground_state": {"method": "r²SCAN", "program": "our DFT code", "energy_above_hull_meV_per_atom": 31, "magnetic_order": "none"}, "notes_on_the_results": {"notes": ["Within 1.5 eV of the Fermi level the density of states, per eV and atom and averaged over about 0.1 eV, is highest (1.06) at −0.75 eV. Within 1.5 eV of the Fermi level it is lowest (0.16) at −0.05 eV."]}, "run_times": {"this_property": ["Our DFT code, r²SCAN single point with density of states (11 atoms, 270 k-points, 1,530-point k-mesh for the density of states): 69 s on 16 vCPUs (AMD EPYC)."]}}